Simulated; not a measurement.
{"material": "amorphous SiO₂/largely crystalline HfO₂ with an oxide layer of 50% Lu and 50% P", "family": "dipole layers between amorphous silica and largely crystalline hafnia", "design": {"dopant": "P", "codopant": "Lu", "share": 50}, "added_cations_1e14_per_cm2": {"Lu": 3.63, "P": 3.63}, "method": "Learned potentials made this structure. NEP89 quenched the two films, and PET-MAD relaxed them, and then, with every mass set to 25 u, melted the middle of the stack at 5000 K, held it at 3200 K for 4.5 ps, cooled it to 1400 K in 9 ps and then to 100 K, and relaxed it. r²SCAN at 500 eV (PAW, Γ point, dipole correction) then relaxed it for up to 12 steps, towards 0.12 eV/Å. Atoms tagged 0 stayed where the potentials put them, and those tagged 2 moved as one body. The undoped stacks' and crystalline oxides' values were calculated beforehand in the DFT code, with the same PAW files. A threshold shift is the vacuum step of a blank, which is the same stack with a layer of HfO₂, less this stack's. In trials with P alone, no chain of bonds joined the silica to the hafnia in 3 of 16 cells. The shift of such a cell is that of two separate faces with the oxide between them, and not of a bonded gate stack.", "check_against_measurements": "This method missed its check: for six elements, differences between mean shifts were 0.32 V off, where 0.25 was allowed and predicting no change gives 0.44. That supports a large change's direction, and not its size. The other quantities are unchecked. No measured shift was compared for Lu. No measured shift was compared for P.", "limits": "There is no silicon channel, gate metal or fixed charge, and the layer was put at the interface by hand. The potentials have no explicit long-range electrostatics. PET-MAD's energies favour large dipoles more than r²SCAN's do, so it probably exaggerates differences between layers. The slab's free faces can set its gap. The melt's height is fixed by an assumed volume for each oxide, which the added thickness mostly repeats.", "note": "This is one small glass. Its step scatters from glass to glass by 0.6 to 1.2 V, depending on the layer, so only the mean of many is a prediction. A state's shares are as the DFT code divides it among the atoms, and another division would give other shares.", "zero_of_the_shifts": "The blank only adds HfO₂ to HfO₂, which should shift nothing, yet its vacuum step lies 0.26 ± 0.05 V from that of the stack with no layer, for an unknown cause. So the zero of these shifts is unsure by about that much, and those from the blank were mostly more negative than the measured ones.", "threshold_shift_of_all_cells_V": {"mean": -0.295, "standard_error": 0.094, "cells": 126, "mean_from_the_stack_with_no_layer": -0.034}, "r2SCAN": {"vacuum_step_hafnia_less_silica_eV": -0.557, "slab_gap_eV": 4.583, "highest_filled_state_shares": {"Si": 0.0, "O": 0.95, "Hf": 0.05, "P": 0.0, "Lu": 0.0}, "lowest_empty_state_shares": {"Si": 0.0, "O": 0.4, "Hf": 0.6, "P": 0.0, "Lu": 0.0}, "threshold_shift_V": -1.535, "largest_force_left_eV_per_angstrom": 0.049, "dopants": {"Lu": {"effective_coordination_number": 5.05, "oxygen_bond_angstrom": 2.195, "share_of_its_oxygens_on_Si": 0.05, "share_of_its_oxygens_on_Hf": 0.42}, "P": {"effective_coordination_number": 3.96, "oxygen_bond_angstrom": 1.543, "share_of_its_oxygens_on_Si": 0.0, "share_of_its_oxygens_on_Hf": 0.38}}, "Si_O_Si_bridges": 48, "oxygens_on_one_Si": 0, "O_O_bonds": 0}, "structure_from_the_learned_potentials": {"cell_angstrom": [10.5, 10.5, 30.0], "elements": "Si O Si Si Si O O O O Si O O Si O O O O O Si O O Si O O Si Si O Si O Si O O O O Si O O Si O Si O O O Si Si O Si Si Si O Si O O O Si O O O O O O O O Si O O O O O Si O O O Hf Hf Hf Hf Hf Hf O Hf O Hf O O O O O Hf Hf O O O O Hf O O O Hf O O O O O Hf O O O O Hf Hf Hf Hf O O O O O O O O Hf O Hf O O O Hf O O O O Hf O O O O Hf O Hf O O Hf O P Lu P O P O O O O O O O O O Lu Lu Lu O O O O O O P", "tags": "111101100011101111100011001001100010010001111001001111000110010000110111121221211111212122211222211112121211212212112211112112211122112222221222111111111111111111111111", "positions_angstrom": [[9.38, 8.743, 11.88], [8.83, 10.239, 11.946], [6.626, 7.731, 12.113], [2.291, 7.28, 9.61], [8.864, 7.868, 6.5], [10.154, 2.093, 11.971], [1.668, 6.012, 10.418], [5.533, 2.681, 6.838], [7.373, 4.471, 6.198], [2.384, 2.802, 9.053], [3.078, 9.5, 12.87], [9.306, 4.008, 10.494], [5.095, 4.988, 11.865], [10.433, 10.126, 8.728], [4.526, 10.067, 10.645], [8.737, 1.282, 9.898], [9.381, 8.04, 10.41], [3.213, 1.67, 9.839], [8.074, 7.475, 9.58], [9.747, 3.645, 5.549], [7.304, 3.575, 8.642], [9.928, 2.061, 5.929], [5.99, 6.255, 12.361], [0.377, 8.852, 12.467], [4.35, 5.27, 8.958], [6.373, 3.944, 7.348], [2.354, 8.455, 10.709], [0.784, 9.171, 7.716], [3.167, 4.187, 8.838], [2.009, 5.59, 11.967], [0.899, 4.433, 12.23], [6.188, 0.344, 5.819], [8.029, 0.079, 7.664], [1.421, 7.861, 8.402], [0.149, 3.425, 11.189], [2.064, 2.247, 7.59], [4.922, 0.519, 8.171], [5.956, 2.083, 11.995], [10.311, 8.581, 6.579], [8.949, 4.845, 6.33], [3.718, 6.763, 9.037], [1.994, 6.945, 12.865], [8.185, 7.95, 12.79], [8.523, 4.516, 9.19], [4.612, 0.884, 9.714], [1.906, 10.106, 7.033], [2.13, 1.106, 6.457], [8.83, 1.278, 11.514], [5.07, 1.144, 6.671], [5.334, 5.141, 7.689], [4.534, 9.978, 12.274], [5.654, 8.878, 12.693], [5.696, 1.884, 10.401], [7.894, 5.896, 9.716], [7.746, 10.481, 6.058], [3.649, 1.097, 5.873], [9.071, 6.394, 5.825], [5.232, 4.934, 10.265], [5.603, 3.587, 12.538], [9.815, 1.931, 7.558], [0.899, 1.515, 5.458], [5.042, 0.96, 12.779], [9.45, 4.824, 7.887], [9.256, 0.728, 8.497], [8.181, 7.773, 7.985], [7.981, 8.925, 5.619], [3.513, 5.044, 12.194], [7.538, 1.923, 12.212], [8.751, 1.072, 5.341], [1.95, 8.47, 12.284], [6.84, 8.033, 10.506], [1.09, 3.049, 9.947], [1.634, 8.969, 20.307], [7.037, 9.116, 24.229], [5.287, 7.437, 19.318], [8.787, 6.532, 23.131], [5.285, 1.28, 23.128], [3.546, 4.794, 20.57], [5.285, 6.529, 23.132], [8.889, 0.174, 15.186], [7.045, 4.815, 20.562], [8.53, 1.609, 17.1], [8.706, 2.252, 19.286], [1.822, 6.259, 20.966], [1.784, 10.41, 24.599], [8.73, 6.263, 20.933], [0.04, 5.123, 22.651], [3.576, 6.132, 19.036], [0.036, 9.118, 24.23], [1.785, 6.53, 23.135], [0.033, 10.372, 22.646], [5.308, 3.72, 20.838], [1.808, 1.007, 20.923], [3.534, 10.367, 22.644], [0.036, 3.866, 24.232], [7.037, 2.393, 22.84], [1.784, 2.716, 24.656], [5.258, 6.237, 21.016], [8.605, 7.379, 19.005], [7.014, 0.892, 19.186], [0.01, 6.398, 19.098], [8.787, 7.967, 24.657], [6.937, 8.665, 18.981], [5.285, 10.408, 24.601], [7.06, 9.994, 20.536], [0.037, 7.648, 22.84], [8.797, 3.708, 20.774], [7.021, 1.956, 15.104], [8.784, 10.409, 24.605], [3.551, 10.044, 20.506], [8.787, 1.28, 23.13], [3.536, 9.116, 24.228], [0.039, 10.216, 20.534], [1.786, 7.97, 24.659], [5.219, 0.957, 21.016], [8.985, 8.953, 20.35], [7.038, 10.366, 22.645], [3.535, 7.642, 22.843], [5.258, 8.932, 20.799], [8.855, 1.004, 20.969], [3.68, 8.723, 18.809], [5.323, 2.246, 19.365], [0.035, 2.4, 22.837], [1.794, 2.32, 19.264], [3.485, 0.614, 15.774], [7.037, 7.643, 22.841], [8.783, 5.158, 24.602], [1.953, 7.312, 19.148], [0.068, 0.831, 18.847], [1.086, 9.632, 16.288], [5.286, 2.716, 24.654], [3.532, 5.115, 22.649], [10.491, 4.896, 20.501], [5.335, 1.905, 17.344], [7.033, 5.117, 22.646], [3.535, 2.393, 22.841], [5.284, 5.158, 24.604], [3.534, 3.865, 24.232], [8.787, 2.717, 24.658], [1.783, 1.282, 23.126], [1.343, 1.672, 14.882], [5.286, 7.967, 24.655], [7.036, 3.864, 24.23], [1.786, 5.159, 24.611], [2.6, 1.88, 15.714], [8.252, 8.491, 15.292], [7.726, 0.91, 15.945], [6.055, 5.22, 16.24], [0.42, 8.284, 16.545], [3.446, 3.089, 15.329], [10.249, 7.746, 15.281], [7.811, 7.015, 16.874], [7.053, 3.409, 18.994], [6.813, 10.213, 16.333], [6.466, 7.364, 14.923], [5.32, 7.482, 17.149], [3.549, 3.35, 19.074], [3.667, 0.783, 18.958], [5.485, 3.248, 15.83], [0.105, 0.929, 16.523], [4.702, 10.306, 17.238], [9.737, 8.574, 17.556], [1.476, 7.365, 17.153], [6.951, 6.136, 19.071], [1.931, 2.066, 17.157], [1.731, 3.755, 20.743], [10.495, 3.377, 18.952], [6.358, 6.711, 16.312]]}, "structure_after_r2SCAN": {"cell_angstrom": [10.5, 10.5, 30.0], "elements": "Si O Si Si Si O O O O Si O O Si O O O O O Si O O Si O O Si Si O Si O Si O O O O Si O O Si O Si O O O Si Si O Si Si Si O Si O O O Si O O O O O O O O Si O O O O O Si O O O Hf Hf Hf Hf Hf Hf O Hf O Hf O O O O O Hf Hf O O O O Hf O O O Hf O O O O O Hf O O O O Hf Hf Hf Hf O O O O O O O O Hf O Hf O O O Hf O O O O Hf O O O O Hf O Hf O O Hf O P Lu P O P O O O O O O O O O Lu Lu Lu O O O O O O P", "tags": "111101100011101111100011001001100010010001111001001111000110010000110111121221211111212122211222211112121211212212112211112112211122112222221222111111111111111111111111", "positions_angstrom": [[9.358, 8.717, 11.886], [8.802, 10.21, 11.902], [6.6, 7.704, 12.071], [2.284, 7.27, 9.611], [8.864, 7.868, 6.5], [10.148, 2.069, 11.963], [1.657, 5.999, 10.409], [5.533, 2.681, 6.838], [7.373, 4.471, 6.198], [2.384, 2.802, 9.053], [3.06, 9.483, 12.86], [9.311, 4.002, 10.488], [5.081, 4.951, 11.846], [10.433, 10.126, 8.728], [4.5, 10.042, 10.628], [8.735, 1.29, 9.889], [9.374, 8.015, 10.412], [3.211, 1.666, 9.835], [8.069, 7.466, 9.575], [9.747, 3.645, 5.549], [7.304, 3.575, 8.642], [9.928, 2.061, 5.929], [5.976, 6.226, 12.294], [0.352, 8.831, 12.474], [4.35, 5.27, 8.958], [6.373, 3.944, 7.348], [2.326, 8.438, 10.714], [0.784, 9.171, 7.716], [3.167, 4.187, 8.838], [1.994, 5.574, 11.96], [0.888, 4.416, 12.226], [6.188, 0.344, 5.819], [8.029, 0.079, 7.664], [1.421, 7.861, 8.402], [0.144, 3.404, 11.189], [2.064, 2.247, 7.59], [4.922, 0.519, 8.171], [5.952, 2.05, 11.983], [10.311, 8.581, 6.579], [8.949, 4.845, 6.33], [3.718, 6.763, 9.037], [1.982, 6.927, 12.856], [8.147, 7.905, 12.759], [8.523, 4.512, 9.192], [4.603, 0.868, 9.714], [1.906, 10.106, 7.033], [2.13, 1.106, 6.457], [8.824, 1.256, 11.507], [5.07, 1.144, 6.671], [5.334, 5.141, 7.689], [4.511, 9.95, 12.258], [5.625, 8.841, 12.664], [5.702, 1.851, 10.391], [7.888, 5.889, 9.712], [7.746, 10.481, 6.058], [3.649, 1.097, 5.873], [9.071, 6.394, 5.825], [5.229, 4.892, 10.248], [5.578, 3.548, 12.522], [9.815, 1.931, 7.558], [0.899, 1.515, 5.458], [5.03, 0.929, 12.758], [9.45, 4.824, 7.887], [9.256, 0.728, 8.497], [8.181, 7.773, 7.985], [7.981, 8.925, 5.619], [3.499, 5.022, 12.164], [7.536, 1.915, 12.197], [8.751, 1.072, 5.341], [1.924, 8.455, 12.291], [6.821, 8.034, 10.471], [1.085, 3.034, 9.945], [1.471, 8.521, 20.167], [6.89, 8.643, 24.095], [5.139, 6.997, 19.191], [8.64, 6.059, 22.996], [5.137, 0.807, 22.994], [3.405, 4.349, 20.435], [5.138, 6.056, 22.997], [8.783, -0.165, 15.053], [6.899, 4.373, 20.429], [8.416, 1.256, 16.974], [8.57, 1.823, 19.164], [1.675, 5.807, 20.821], [1.637, 9.938, 24.465], [8.578, 5.814, 20.791], [-0.107, 4.65, 22.517], [3.431, 5.685, 18.896], [-0.111, 8.646, 24.096], [1.638, 6.057, 23.001], [-0.115, 9.9, 22.512], [5.167, 3.269, 20.714], [1.671, 0.554, 20.786], [3.386, 9.895, 22.51], [-0.111, 3.394, 24.098], [6.89, 1.92, 22.706], [1.636, 2.244, 24.521], [5.108, 5.783, 20.878], [8.458, 6.936, 18.871], [6.872, 0.447, 19.04], [-0.141, 5.963, 18.958], [8.64, 7.495, 24.523], [6.796, 8.225, 18.854], [5.138, 9.936, 24.466], [6.915, 9.556, 20.399], [-0.11, 7.176, 22.706], [8.659, 3.261, 20.645], [6.916, 1.611, 14.983], [8.636, 9.936, 24.47], [3.399, 9.593, 20.372], [8.64, 0.808, 22.996], [3.389, 8.643, 24.094], [-0.105, 9.774, 20.406], [1.638, 7.497, 24.524], [5.084, 0.498, 20.88], [8.856, 8.51, 20.191], [6.89, 9.893, 22.51], [3.388, 7.17, 22.708], [5.11, 8.481, 20.662], [8.708, 0.55, 20.832], [3.514, 8.27, 18.696], [5.186, 1.808, 19.247], [-0.112, 1.928, 22.703], [1.656, 1.882, 19.14], [3.39, 0.187, 15.624], [6.89, 7.17, 22.707], [8.636, 4.686, 24.468], [1.812, 6.868, 19.014], [-0.064, 0.397, 18.713], [0.979, 9.213, 16.172], [5.139, 2.244, 24.52], [3.385, 4.643, 22.514], [10.35, 4.452, 20.359], [5.199, 1.504, 17.213], [6.886, 4.644, 22.512], [3.388, 1.921, 22.707], [5.136, 4.685, 24.47], [3.387, 3.392, 24.098], [8.64, 2.244, 24.523], [1.636, 0.809, 22.992], [1.229, 1.222, 14.755], [5.139, 7.495, 24.521], [6.889, 3.392, 24.096], [1.638, 4.687, 24.477], [2.488, 1.441, 15.576], [8.167, 8.154, 15.261], [7.621, 0.565, 15.818], [5.866, 4.893, 16.029], [0.307, 7.862, 16.39], [3.317, 2.654, 15.172], [10.154, 7.351, 15.107], [7.66, 6.592, 16.752], [6.914, 2.972, 18.868], [6.717, 9.862, 16.204], [6.355, 7.089, 14.814], [5.178, 7.129, 17.013], [3.41, 2.907, 18.956], [3.551, 0.336, 18.825], [5.342, 2.874, 15.718], [-0.007, 0.519, 16.427], [4.595, 9.883, 17.116], [9.587, 8.152, 17.367], [1.332, 6.927, 17.014], [6.798, 5.695, 18.934], [1.838, 1.636, 17.023], [1.585, 3.304, 20.612], [10.358, 2.947, 18.813], [6.211, 6.367, 16.163]]}, "run_times": ["melt and quench of 2 cells with the learned potential PET-MAD, 64 runs (168 atoms): 2,691 to 5,800 s each on 4 vCPUs (AMD EPYC, Intel Xeon).", "r²SCAN relaxation, 128 runs (168 atoms): 142 to 1,393 s each on 16 vCPUs (AMD EPYC, Intel Xeon).", "HSE06 single point, 4 runs (168 atoms): 432 to 876 s each on 16 vCPUs (AMD EPYC, Intel Xeon)."]}